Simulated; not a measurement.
{"formula": "Na2ThAs2", "space_group": "P-3m1", "property": "spin–orbit splittings at the band edges", "method": {"name": "r²SCAN with spin–orbit coupling", "program": "dft", "known_error": "In our tests on 11 semiconductors with no atom heavier than tellurium, r²SCAN's split-off energies were typically 5% under the measured ones (in Carrier and Wei, arXiv:cond-mat/0403409), while its gaps are usually too narrow, and its spin splittings have had only one test against measurement (Sakano et al., arXiv:1205.3005)."}, "notes": ["The bands, and so the gap, were made self-consistent with spin–orbit coupling, with no atom moved.", "The crystal has an inversion, which with time reversal keeps every level twofold, so no band's spins are split.", "Coordinates of k are in the reciprocal axes of the conventional cell.", "The remaining notes are on the crystal's structure and ground state.", "The gap in r²SCAN+rVV10 is typically 20 to 30% too narrow, by our tests."], "structure": {"cell": {"a": 4.477, "c": 7.509}, "sites": [["Na", "2d", "1/3", "2/3", 0.3795], ["Th", "1a", 0, 0, 0], ["As", "2d", "1/3", "2/3", 0.7924]], "relaxed_in": "r²SCAN+rVV10", "starting_structure": "a calculated one from the Alexandria database"}, "values": {"r²SCAN_gap_without_the_coupling_eV": 1.63, "r²SCAN_gap_with_the_coupling_eV": 1.55, "valence_top_at": "Γ", "conduction_bottom_at": "near k = (0, 0.34, 0.44)", "valence_spin_splitting_meV": 0, "valence_spin_splitting_coefficient_α_eV_Å": 0, "conduction_spin_splitting_meV": 0, "conduction_spin_splitting_coefficient_α_eV_Å": 0}, "ground_state": {"method": "r²SCAN+rVV10", "program": "dft", "energy_above_hull_meV_per_atom": 0, "magnetic_order": "none"}, "notes_on_the_results": {"notes": ["Without the coupling, neither edge is a threefold level that lies clear of the other bands, so no split-off energy is given."]}, "run_times": {"this_property": ["r²SCAN single point, 2 runs (5 atoms): 5 s (75 k-points) and 11 s (375 k-points) on 4 vCPUs (Intel Xeon).", "r²SCAN single point with band energies, 3 runs (5 atoms, 75 k-points): from 6 s (bands at 12 k-points) to 12 s (bands at 49 k-points) on 4 vCPUs (Intel Xeon), summing to 29 s.", "r²SCAN+SOC single point with band energies (5 atoms, 75 k-points, with a search for the band edges over many further k-points): 4 s on 16 vCPUs (AMD EPYC).", "Together these used 4.1 vCPU-minutes."]}}